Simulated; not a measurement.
{"formula": "Al2SeS2", "space_group": "I4_1md", "property": "large polarons", "method": {"name": "r²SCAN+rVV10, by Fröhlich's model and Feynman's solution of it, from the band masses, the Born charges and the vibrations at Γ, with the response to a field in r²SCAN", "program": "dft", "known_error": "In our tests on six simple semiconductors and halides, the electrons' coupling lay within 20% of the value that follows from measurements in five (listed by Devreese, arXiv:cond-mat/0004497) and was half of it in CuCl (whose measured phonon we took from memory), and holes, edges of d or f bands and compounds of Pb, Bi or Po weren't tested."}, "notes": ["Spin–orbit coupling is left out. Where an edge is made of the levels of Se, other than s levels, it can change that carrier's mass severalfold, and the other values change with the mass.", "Masses are in electron masses, at the polar phonons' energy from each band edge, and α is the Fröhlich coupling. The model leaves out short-range forces, which can trap a carrier whatever its α.", "Here k is in the reciprocal vectors of the cell that is given.", "The remaining notes are on the crystal's structure and ground state.", "The gap in r²SCAN+rVV10 is typically 20 to 30% too narrow, by our tests."], "structure": {"cell": {"a": 6.825, "c": 10.322}, "sites": [["Al", "8b", 0, 0.2252, 0], ["Se", "4a", 0, 0, 0.6149], ["S", "8b", 0, 0.253, 0.219]], "relaxed_in": "r²SCAN+rVV10", "starting_structure": "a calculated one, made by putting other elements into a structure from the Materials Project or the Crystallography Open Database and relaxing it with the learned potential PET-OMat"}, "values": {"electron_frohlich_coupling": 0.851, "electron_polaron_binding_meV": 39, "electron_polaron_mass_m_e": 0.45, "hole_frohlich_coupling": 2.12, "hole_polaron_binding_meV": 98, "hole_polaron_mass_m_e": 4.0, "mean_longitudinal_polar_phonon_meV": 45}, "ground_state": {"method": "r²SCAN+rVV10", "program": "dft", "energy_above_hull_meV_per_atom": 20, "magnetic_order": "none"}, "notes_on_the_results": {"notes": ["ε∞ is 4.41 and ε₀ is 6.66, and 1/ε∞ − 1/ε₀, as a mean over directions, is 0.0762. The longitudinal polar modes that screen most lie between 13 and 64 meV. One mean stands for them only roughly.", "Electrons, at Γ: the conductivity mass is 0.39, and α uses ⟨√m⟩² = 0.38. Summed over the polar modes, α is 0.85, and with a mean phonon of 45 meV the length √(ħ/2mω) is 14.9 Å. The polaron is bound by 38.6 meV, and its mass is 0.45.", "Holes, at a point near k = (0.39, 0.39, 0): the conductivity mass is 2.3, and α uses ⟨√m⟩² = 2.4. Summed over the polar modes, α is 2.12, and with a mean phonon of 45 meV the length √(ħ/2mω) is 5.9 Å. The polaron is bound by 98.4 meV, and its mass is 4.0. With the band's anisotropy, the coupling adds to the polaron's mass, to first order, as α = 2.76 would in a round band. By direction and band, the masses run from about 0.80 to 5.8 or more, so one mass stands for them only roughly. So heavy a carrier, with so short a length, may really be a small polaron, which this model doesn't describe. Another valley at Γ, 0.12 eV further from the gap, is left out.", "Each band within 0.12 eV of an edge is calculated out to 0.4 Å⁻¹ from it, and interpolated smoothly between the calculated directions. The conductivity mass is from the carriers' mean squared speed in those bands, by Boltzmann's weights. Their kT is set to two fifths of the phonons' energy, so that a parabolic band's current would be carried at that energy.", "For the coupling and the range of masses, a band is taken as a parabola in each direction, which understates α and the polaron's mass where it flattens further out. Where it doesn't reach the phonons' energy, the parabola is fitted where it comes nearest to that, and is rough. In the coupling, a split-off band counts by its Boltzmann factor at 300 K, or is left out if it's over 0.04 eV away and flat in some direction. A polaron's mass is the conductivity mass times the factor that Feynman's whole solution gives for the ellipsoid that best fits its band."]}, "run_times": {"this_property": ["r²SCAN+rVV10 finite-difference Γ-point phonons with their ground state (10 atoms, 75 k-points): 77 s on 4 vCPUs (Intel Xeon 6975P-C).", "r²SCAN DFPT permittivity and Born charges with their ground state (10 atoms, 75 k-points, further k-points of its own for the field's response): 31 s on 4 vCPUs (Intel Xeon 6975P-C).", "r²SCAN+rVV10 single point with band energies, 5 runs (10 atoms, 75 k-points): from 4 s (bands at 1 k-point) to 14 s (bands at 92 k-points) on 4 vCPUs, summing to 40 s.", "Together these used 9.9 vCPU-minutes."]}}